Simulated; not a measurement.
{"formula": "Ti2TaFe3", "space_group": "P4/mmm", "property": "Bader charges", "method": {"name": "r²SCAN, with Bader's analysis of the density", "program": "our DFT code", "known_error": "In our tests on over 100 crystals, our DFT code's and VASP's mean charges of an element differed by 0.01 e in the median, and by about 0.3 e at most, in perchlorates, where our DFT code's match a calculation with all the electrons."}, "notes": ["Sites are numbered by element in the order of the structure's list, and are given only where an element's atoms differ by 0.05 e or more.", "A Bader charge is not an oxidation state: in a salt it's usually smaller, and in an alloy it also counts how the atoms share the space.", "Our own script averages the atoms' charges, and gives any maximum of the density on a bond between two like atoms of a non-metal or metalloid to those atoms.", "Electrons between the atoms, as in an electride, count as an atom's unless the density has a maximum there.", "The values leave out spin–orbit coupling.", "The remaining notes are on the crystal's structure and ground state.", "r²SCAN puts the magnetic metals Cr, Fe and Co too low in energy beside many of their compounds, so one that has been made can seem unstable, most of all where that element is among its competing phases.", "r²SCAN can give a metal moments that are too large, or that the real one lacks, and can choose the wrong order."], "caution": "The crystal's structure or ground state is in some doubt; see the notes after the results.", "structure": {"cell": {"a": 3.02, "c": 8.897}, "sites": [["Ti", "2g", 0, 0, 0.3373], ["Ta", "1a", 0, 0, 0], ["Fe", "1d", 0.5, 0.5, 0.5], ["Fe", "2h", 0.5, 0.5, 0.1673]], "relaxed_in": "r²SCAN", "starting_structure": "a calculated one from the Alexandria database"}, "values": {"mean_charges_e": {"Ti": 1.26, "Ta": 0.81, "Fe": -1.11}, "charges_of_unlike_sites_e": {"Fe1": -1.28, "Fe2": -1.03}, "mean_basin_volumes_Å3": {"Ti": 9.9, "Ta": 14.3, "Fe": 15.7}}, "ground_state": {"method": "r²SCAN", "program": "our DFT code", "energy_above_hull_meV_per_atom": 31, "magnetic_order": "antiferromagnetic", "kind_of_order_is_decided_in_this_method": false}, "notes_on_the_results": {"notes": ["The remaining notes are on the crystal's structure and ground state.", "The magnetic order is undecided, since the lowest states are too close to rank with confidence."]}, "run_times": {"this_property": ["Our DFT code, r²SCAN single point with Bader charges (12 atoms, 512 k-points, spin-polarised): 53 s on 16 vCPUs (AMD EPYC)."]}}